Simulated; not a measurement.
{"material": "VNi₂ on AlGaN₂(0001)", "family": "contacts to nitride semiconductors", "design": {"semiconductor": "AlGaN2", "face": "(0001)", "contact": "VNi2"}, "name": "VNi₂ on AlGaN₂(0001)", "semiconductor": "AlGaN2", "semiconductor_face": "(0001)", "contact": "VNi2", "contact_structure": "relaxed from COD 1523674", "contact_space_group": "Immm", "spin": "none, so any magnetic order is left out", "terminating_element": null, "segregated_element": null, "method": "Periodic cells of alternating semiconductor and contact, each with two interfaces and its own orientation of the contact, which takes the strain. The learned potential PET-MAD chose each cell's endings and arrangement. Our DFT code then relaxed all but the semiconductor's middle in r²SCAN (PAW, 480 eV). A barrier joins r²SCAN's Fermi level to the bulk's HSE06 band edges through the electrostatic potential in that middle, with spin–orbit coupling in the valence edge. It is the named face's, and the interface energy is the mean of that face's and the opposite one's. The interface energy is against the bulk semiconductor and the strained contact, whose strain energy is the learned potential's, at the chemical potentials given, which are in the middle of any range that is left free, and against the pure element for any added atoms. That with no reservoir has each cell at the potentials that favour it least, of those that the two crystals allow with the difference between the two mixed elements held as given. A relaxation has settled once its forces are under 0.12 eV/Å and the next step promises under 0.03 eV, or once they are under 0.35 eV/Å and two steps have gained under 0.03 eV.", "check_against_measurements": {"summary": "This method failed its comparison with measurements on such contacts. Against published electron barriers of 13 contacts on GaN and AlN, it was 1.16 eV off (root mean square), though studies of n-type and p-type layers differ by more than that among themselves. Within one study, the difference between two contacts was 1.00 eV off, which is worse than the 0.42 eV of predicting none. AlGaN₂, BN, most compounds and interface energies are unchecked. That comparison came before the search was made to favour stoichiometric faces, and a rerun of most of its cases was still worse than predicting none. The calculated gaps of GaN and AlN are 3.15 and 5.61 eV, against a measured 3.43 (Liu et al., MRS Proceedings) and 6.02 (Physical Review B 82, 075208, 2010). So these values are this method's, and aren't known to be a real contact's.", "properties": {}}, "notes": ["across this face the ordered alloy is a stack of pure planes, and each face is tried with only three of its four endings, so which parent compound's layer the contact meets, and a surplus of up to a plane, needn't be a preference", "on this polar face the barrier is rough, as the potential's slope in the semiconductor's middle is followed in a straight line to the face", "every interface is clean and at 0 K; the search lets the outer 3 to 4 Å of each crystal mix, which for a reactive metal can take up most or all of the contact, as that may be only 11 Å thick", "the search is short and can miss the lowest arrangement, and the barriers have no image lowering or band bending", "the k-mesh is shifted to leave out the zone's centre, so states at a band's very edge aren't sampled; a negative barrier means that the Fermi level lies in the band, and its size is rough", "VASP supplied the band edges' small steps from the k-mesh to the true extrema, and the spin–orbit shift", "the two mixed elements' chemical potentials differ as the energies of formation of AlN and GaN do, or as nearly as the contact allows", "in choosing the cells, any more or less N than a stoichiometric face has was priced at whichever end of the semiconductor's range of chemical potentials favours it least", "AlGaN₂ is an ordered crystal, which stands for the alloy with equal parts", "the search could add or remove outer atoms, so the element that meets the contact needn't be the one that usually ends this face"], "caution": "Some of these results are doubtful; see the notes after them.", "electron_barrier_eV": 1.71, "hole_barrier_eV": 2.47, "hse06_band_gap_eV": 4.18, "interface_energy_J_per_m2": 1.86, "interface_energy_with_no_reservoir_J_per_m2": 2.13, "values_are": "means over the cells", "cells_without_a_result": 0, "barrier_standard_error_eV": 0.23, "barrier_standard_error_is": "from these cells' scatter", "chemical_potentials_against_the_elements_eV": {"Al": -2.6, "Ga": -0.65, "N": -0.65, "V": -0.34, "Ni": -0.17}, "cells": [{"contact_face": "(001)", "contact_strains_percent": [1.2, -4.2], "area_angstrom2": 68.5, "formula": "Al32Ga32N72Ni48V33", "electron_barrier_eV": 1.05, "hole_barrier_eV": 3.14, "interface_energy_J_per_m2": 1.45, "rough_electron_barrier_at_the_opposite_face_eV": 1.25, "k_mesh": [4, 4, 1], "largest_force_eV_per_angstrom": 0.128, "relaxation_settled": true, "thickest_mixed_layer_angstrom": 0.1, "contact_atoms": 81, "contact_atoms_over_3.6_angstrom_from_the_semiconductors": 48, "structure_from_the_learned_potential": {"lattice_angstrom": [[-1.573, 8.172, 0.0], [-7.864, -2.724, 0.0], [-4.28, 0.374, 35.006]], "species": ["Ni", "Ni", "Ni", "Ni", "Ni", "Ni", "Ni", "Ni", "Ni", "Ni", "Ni", "Ni", "Ni", "Ni", "Ni", "Ni", "V", "V", "V", "V", "V", "V", "V", "N", "N", "N", "N", "N", "N", "N", "N", "Ga", "Ga", "Ga", "Ga", "Ga", "Ga", "Ga", "Ga", "N", "N", "N", "N", "N", "N", "N", "N", "Al", "Al", "Al", "Al", "Al", "Al", "Al", "Al", "N", "N", "N", "N", "N", "N", "N", "N", "Ga", "Ga", "Ga", "Ga", "Ga", "Ga", "Ga", "Ga", "N", "N", "N", "N", "N", "N", "N", "N", "Al", "Al", "Al", "Al", "Al", "Al", "Al", "Al", "N", "N", "N", "N", "N", "N", "N", "N", "Ga", "Ga", "Ga", "Ga", "Ga", "Ga", "Ga", "Ga", "N", "N", "N", "N", "N", "N", "N", "N", "Al", "Al", "Al", "Al", "Al", "Al", "Al", "Al", "N", "N", "N", "N", "N", "N", "N", "N", "Ga", "Ga", "Ga", "Ga", "Ga", "Ga", "Ga", "Ga", "Al", "Al", "N", "N", "N", "N", "N", "N", "N", "Al", "N", "Al", "Al", "Al", "Al", "Al", "N", "N", "V", "N", "V", "N", "N", "N", "V", "N", "V", "N", "V", "V", "V", "V", "V", "V", "Ni", "Ni", "Ni", "Ni", "Ni", "Ni", "Ni", "Ni", "Ni", "Ni", "Ni", "Ni", "Ni", "Ni", "Ni", "Ni", "V", "V", "V", "V", "V", "V", "V", "V", "Ni", "Ni", "Ni", "Ni", "Ni", "Ni", "Ni", "Ni", "Ni", "Ni", "Ni", "Ni", "Ni", "Ni", "Ni", "Ni", "V", "V", "V", "V", "V", "V", "V", "V"], "cartesian_positions_angstrom": [[-3.373, 0.137, -14.932], [-5.511, 5.891, -14.915], [-1.624, 7.268, -14.887], [-2.817, 2.538, -14.859], [-2.242, 4.917, -14.846], [-6.673, 1.118, -14.83], [-6.091, 3.485, -14.78], [-7.276, -1.258, -14.757], [-7.455, 5.138, -13.597], [-1.452, 0.928, -13.605], [-3.632, 6.694, -13.586], [-0.838, 3.297, -13.57], [-5.244, -0.658, -13.564], [-4.702, 1.751, -13.514], [-4.167, 4.212, -13.515], [-8.11, 2.855, -13.49], [-1.57, 7.757, -12.497], [-5.649, 5.733, -12.412], [-6.668, 0.762, -12.396], [-3.306, 0.172, -12.371], [-2.354, 5.288, -12.327], [-2.613, 2.675, -12.307], [-6.057, 3.125, -12.144], [-9.41, 5.417, -10.589], [-6.205, 5.438, -10.561], [-6.373, 0.04, -10.551], [-7.763, 2.712, -10.568], [-1.695, 2.707, -10.528], [-3.042, 5.429, -10.5], [-4.786, 2.757, -10.495], [-3.188, -0.007, -10.481], [-7.936, -0.925, -9.955], [-4.808, -0.905, -9.894], [-7.819, 4.518, -9.902], [-3.137, 7.255, -9.885], [-4.633, 4.544, -9.818], [-1.46, 4.51, -9.822], [-3.242, 1.814, -9.777], [-6.295, 1.797, -9.721], [-7.881, -0.913, -7.969], [-4.742, -0.91, -7.942], [-7.853, 4.543, -7.943], [-3.147, 7.267, -7.939], [-4.699, 4.55, -7.887], [-1.545, 4.538, -7.895], [-3.166, 1.815, -7.87], [-6.285, 1.81, -7.823], [0.002, 0.005, -7.345], [-6.29, 5.452, -7.324], [-3.158, -0.015, -7.321], [-1.566, 2.714, -7.312], [-3.127, 5.456, -7.31], [-6.312, -0.023, -7.307], [-7.859, 2.741, -7.286], [-4.718, 2.737, -7.264], [-6.298, -0.009, -5.434], [-7.866, 2.733, -5.42], [-3.15, -0.007, -5.444], [-4.718, 2.73, -5.405], [-6.292, 5.45, -5.446], [-0.001, 0.002, -5.459], [-1.572, 2.722, -5.438], [-3.14, 5.452, -5.437], [-7.867, -0.914, -4.75], [-1.573, 4.539, -4.748], [-4.721, -0.91, -4.751], [-6.294, 1.813, -4.748], [-7.866, 4.549, -4.751], [-3.143, 7.267, -4.756], [-3.143, 1.811, -4.749], [-4.718, 4.55, -4.747], [-7.864, -0.908, -2.798], [-1.573, 4.54, -2.798], [-4.718, -0.908, -2.798], [-6.291, 1.816, -2.798], [-7.864, 4.54, -2.798], [-3.145, 7.264, -2.798], [-3.145, 1.816, -2.798], [-4.718, 4.54, -2.798], [-6.291, 0.0, -2.226], [-7.864, 2.724, -2.226], [-3.145, 0.0, -2.226], [-4.718, 2.724, -2.226], [-6.291, 5.448, -2.226], [0.0, 0.0, -2.226], [-1.573, 2.724, -2.226], [-3.145, 5.448, -2.226], [-6.291, 0.0, -0.334], [-7.864, 2.724, -0.334], [-3.145, 0.0, -0.334], [-4.718, 2.724, -0.334], [-6.291, 5.448, -0.334], [0.0, 0.0, -0.334], [-1.573, 2.724, -0.334], [-3.145, 5.448, -0.334], [-7.864, -0.908, 0.334], [-1.573, 4.54, 0.334], [-4.718, -0.908, 0.334], [-6.291, 1.816, 0.334], [-7.864, 4.54, 0.334], [-3.145, 7.264, 0.334], [-3.145, 1.816, 0.334], [-4.718, 4.54, 0.334], [-7.864, -0.908, 2.3], [-1.573, 4.54, 2.3], [-4.718, -0.908, 2.3], [-6.291, 1.816, 2.3], [-7.864, 4.54, 2.3], [-3.145, 7.264, 2.3], [-3.145, 1.816, 2.3], [-4.718, 4.54, 2.3], [-6.291, 0.0, 2.872], [-7.864, 2.724, 2.872], [-3.145, 0.0, 2.872], [-4.718, 2.724, 2.872], [-6.291, 5.448, 2.872], [0.0, 0.0, 2.872], [-1.573, 2.724, 2.872], [-3.145, 5.448, 2.872], [-6.288, -0.002, 4.793], [-7.878, 2.732, 4.774], [-3.125, 0.002, 4.796], [-4.719, 2.699, 4.788], [-6.297, 5.458, 4.786], [-0.004, 0.016, 4.787], [-1.577, 2.712, 4.777], [-3.149, 5.459, 4.782], [-7.868, -0.895, 5.44], [-1.582, 4.523, 5.393], [-4.698, -0.887, 5.405], [-6.318, 1.818, 5.411], [-7.88, 4.547, 5.388], [-3.126, 7.272, 5.438], [-3.136, 1.811, 5.454], [-4.719, 4.522, 5.353], [-7.773, -2.627, 8.031], [-6.273, 5.444, 7.741], [-7.854, 4.578, 7.4], [-1.614, 4.517, 7.344], [-4.752, 4.502, 7.337], [-7.849, -0.867, 7.43], [-4.659, -0.909, 7.429], [-3.145, 1.801, 7.464], [-3.07, 7.266, 7.481], [-3.18, 5.388, 7.876], [-6.378, 1.829, 7.412], [-4.784, 2.691, 7.919], [-7.992, 2.77, 7.938], [-1.556, 2.752, 8.036], [-6.259, 0.007, 7.967], [-3.074, -0.014, 8.056], [-3.409, 5.306, 9.746], [-8.357, 2.89, 9.808], [-2.578, 6.98, 10.103], [-4.977, 2.611, 9.808], [-6.763, 1.84, 10.273], [-6.006, 0.107, 9.818], [-1.614, 2.896, 9.955], [-2.735, -0.125, 10.002], [-3.406, 3.538, 10.282], [-7.606, -2.421, 10.004], [-4.31, 0.712, 10.635], [-6.404, 5.242, 10.776], [-1.666, 1.337, 10.999], [-8.161, 4.314, 11.138], [-6.14, -1.393, 10.972], [-4.732, 6.217, 11.144], [-1.211, 4.487, 11.348], [-5.508, 3.564, 11.486], [-7.433, 0.329, 12.37], [-2.471, 6.546, 12.464], [-3.284, 4.31, 12.541], [-3.708, 1.952, 12.499], [-8.0, -2.043, 12.545], [-7.194, 2.67, 12.725], [-4.352, -0.429, 12.639], [-6.514, 5.335, 12.763], [-1.659, 2.516, 13.58], [-2.266, 0.164, 13.686], [-4.49, 5.992, 13.784], [-1.288, 4.883, 13.847], [-5.661, 1.196, 13.845], [-8.424, 4.487, 13.859], [-5.168, 3.559, 13.88], [-6.242, -1.189, 13.87], [-3.664, 1.83, 15.025], [-7.099, 2.856, 15.174], [-7.66, 0.51, 15.024], [-3.173, 4.199, 15.091], [-6.466, 5.263, 15.171], [-2.557, 6.622, 15.087], [-4.261, -0.511, 15.108], [-0.363, 0.852, 15.028], [-2.31, 0.148, 16.332], [-5.669, 1.169, 16.351], [-6.275, -1.2, 16.351], [-1.745, 2.537, 16.308], [-5.09, 3.538, 16.392], [-1.202, 4.924, 16.37], [-4.488, 5.928, 16.374], [-8.464, 4.589, 16.379], [-3.698, 1.844, 17.594], [-7.075, 2.886, 17.626], [-7.66, 0.51, 17.561], [-3.138, 4.23, 17.627], [-6.46, 5.255, 17.638], [-2.555, 6.62, 17.64], [-4.282, -0.541, 17.593], [-0.381, 0.843, 17.582], [-5.084, 3.537, 18.919], [-8.452, 4.586, 18.875], [-1.174, 4.926, 18.875], [-4.5, 5.921, 18.952], [-6.276, -1.19, 18.819], [-2.342, 0.144, 18.874], [-5.67, 1.191, 18.844], [-1.754, 2.525, 18.853]]}, "structure_relaxed_in_r2scan": {"lattice_angstrom": [[-1.573, 8.172, 0.0], [-7.864, -2.724, 0.0], [-4.379, 0.402, 34.946]], "species": ["Ni", "Ni", "Ni", "Ni", "Ni", "Ni", "Ni", "Ni", "Ni", "Ni", "Ni", "Ni", "Ni", "Ni", "Ni", "Ni", "V", "V", "V", "V", "V", "V", "V", "N", "N", "N", "N", "N", "N", "N", "N", "Ga", "Ga", "Ga", "Ga", "Ga", "Ga", "Ga", "Ga", "N", "N", "N", "N", "N", "N", "N", "N", "Al", "Al", "Al", "Al", "Al", "Al", "Al", "Al", "N", "N", "N", "N", "N", "N", "N", "N", "Ga", "Ga", "Ga", "Ga", "Ga", "Ga", "Ga", "Ga", "N", "N", "N", "N", "N", "N", "N", "N", "Al", "Al", "Al", "Al", "Al", "Al", "Al", "Al", "N", "N", "N", "N", "N", "N", "N", "N", "Ga", "Ga", "Ga", "Ga", "Ga", "Ga", "Ga", "Ga", "N", "N", "N", "N", "N", "N", "N", "N", "Al", "Al", "Al", "Al", "Al", "Al", "Al", "Al", "N", "N", "N", "N", "N", "N", "N", "N", "Ga", "Ga", "Ga", "Ga", "Ga", "Ga", "Ga", "Ga", "Al", "Al", "N", "N", "N", "N", "N", "N", "N", "Al", "N", "Al", "Al", "Al", "Al", "Al", "N", "N", "V", "N", "V", "N", "N", "N", "V", "N", "V", "N", "V", "V", "V", "V", "V", "V", "Ni", "Ni", "Ni", "Ni", "Ni", "Ni", "Ni", "Ni", "Ni", "Ni", "Ni", "Ni", "Ni", "Ni", "Ni", "Ni", "V", "V", "V", "V", "V", "V", "V", "V", "Ni", "Ni", "Ni", "Ni", "Ni", "Ni", "Ni", "Ni", "Ni", "Ni", "Ni", "Ni", "Ni", "Ni", "Ni", "Ni", "V", "V", "V", "V", "V", "V", "V", "V"], "cartesian_positions_angstrom": [[-3.396, 0.171, -14.929], [-5.529, 5.909, -14.917], [-1.638, 7.289, -14.87], [-2.818, 2.567, -14.866], [-2.243, 4.947, -14.846], [-6.682, 1.138, -14.833], [-6.108, 3.511, -14.776], [-7.296, -1.225, -14.782], [-7.473, 5.162, -13.629], [-1.47, 0.969, -13.627], [-3.667, 6.72, -13.604], [-0.861, 3.339, -13.595], [-5.26, -0.651, -13.592], [-4.731, 1.79, -13.536], [-4.15, 4.226, -13.52], [-8.092, 2.858, -13.494], [-1.587, 7.813, -12.495], [-5.676, 5.759, -12.428], [-6.651, 0.758, -12.404], [-3.334, 0.197, -12.348], [-2.398, 5.363, -12.355], [-2.608, 2.637, -12.317], [-6.042, 3.165, -12.119], [-9.412, 5.433, -10.566], [-6.21, 5.439, -10.55], [-6.372, 0.05, -10.535], [-7.755, 2.717, -10.501], [-1.7, 2.714, -10.516], [-3.034, 5.433, -10.493], [-4.794, 2.765, -10.458], [-3.191, -0.003, -10.453], [-7.941, -0.91, -9.964], [-4.816, -0.908, -9.907], [-7.823, 4.526, -9.907], [-3.136, 7.262, -9.897], [-4.63, 4.559, -9.828], [-1.456, 4.518, -9.84], [-3.244, 1.823, -9.78], [-6.289, 1.798, -9.712], [-7.877, -0.91, -7.945], [-4.741, -0.913, -7.92], [-7.854, 4.549, -7.914], [-3.149, 7.266, -7.916], [-4.698, 4.551, -7.867], [-1.549, 4.534, -7.878], [-3.164, 1.818, -7.85], [-6.284, 1.808, -7.79], [-0.0, 0.005, -7.352], [-6.289, 5.452, -7.329], [-3.158, -0.014, -7.332], [-1.565, 2.716, -7.322], [-3.124, 5.457, -7.32], [-6.308, -0.022, -7.309], [-7.862, 2.741, -7.3], [-4.719, 2.738, -7.272], [-6.296, -0.011, -5.417], [-7.866, 2.732, -5.41], [-3.149, -0.007, -5.433], [-4.715, 2.73, -5.393], [-6.29, 5.449, -5.43], [-0.001, 0.002, -5.445], [-1.571, 2.721, -5.426], [-3.139, 5.451, -5.425], [-7.867, -0.915, -4.759], [-1.572, 4.538, -4.76], [-4.719, -0.911, -4.76], [-6.294, 1.813, -4.761], [-7.866, 4.548, -4.762], [-3.142, 7.267, -4.767], [-3.142, 1.81, -4.761], [-4.715, 4.55, -4.758], [-7.864, -0.908, -2.798], [-1.573, 4.54, -2.798], [-4.718, -0.908, -2.798], [-6.291, 1.816, -2.798], [-7.864, 4.54, -2.798], [-3.145, 7.264, -2.798], [-3.145, 1.816, -2.798], [-4.718, 4.54, -2.798], [-6.291, 0.0, -2.226], [-7.864, 2.724, -2.226], [-3.145, 0.0, -2.226], [-4.718, 2.724, -2.226], [-6.291, 5.448, -2.226], [0.0, 0.0, -2.226], [-1.573, 2.724, -2.226], [-3.145, 5.448, -2.226], [-6.291, 0.0, -0.334], [-7.864, 2.724, -0.334], [-3.145, 0.0, -0.334], [-4.718, 2.724, -0.334], [-6.291, 5.448, -0.334], [0.0, 0.0, -0.334], [-1.573, 2.724, -0.334], [-3.145, 5.448, -0.334], [-7.864, -0.908, 0.334], [-1.573, 4.54, 0.334], [-4.718, -0.908, 0.334], [-6.291, 1.816, 0.334], [-7.864, 4.54, 0.334], [-3.145, 7.264, 0.334], [-3.145, 1.816, 0.334], [-4.718, 4.54, 0.334], [-7.864, -0.908, 2.3], [-1.573, 4.54, 2.3], [-4.718, -0.908, 2.3], [-6.291, 1.816, 2.3], [-7.864, 4.54, 2.3], [-3.145, 7.264, 2.3], [-3.145, 1.816, 2.3], [-4.718, 4.54, 2.3], [-6.291, 0.0, 2.872], [-7.864, 2.724, 2.872], [-3.145, 0.0, 2.872], [-4.718, 2.724, 2.872], [-6.291, 5.448, 2.872], [0.0, 0.0, 2.872], [-1.573, 2.724, 2.872], [-3.145, 5.448, 2.872], [-6.277, -0.011, 4.764], [-7.872, 2.737, 4.755], [-3.132, -0.009, 4.791], [-4.714, 2.722, 4.768], [-6.29, 5.456, 4.754], [-0.003, 0.002, 4.775], [-1.578, 2.712, 4.752], [-3.16, 5.455, 4.773], [-7.863, -0.896, 5.418], [-1.58, 4.528, 5.385], [-4.706, -0.921, 5.46], [-6.304, 1.812, 5.394], [-7.852, 4.559, 5.425], [-3.127, 7.261, 5.457], [-3.143, 1.812, 5.445], [-4.742, 4.54, 5.43], [-7.766, -2.625, 7.978], [-6.3, 5.434, 8.12], [-7.842, 4.584, 7.374], [-1.588, 4.51, 7.311], [-4.771, 4.526, 7.391], [-7.855, -0.865, 7.371], [-4.694, -0.926, 7.433], [-3.149, 1.806, 7.421], [-3.087, 7.241, 7.501], [-3.162, 5.329, 7.91], [-6.347, 1.825, 7.337], [-4.785, 2.703, 7.916], [-7.939, 2.762, 7.878], [-1.552, 2.744, 7.998], [-6.278, 0.023, 7.95], [-3.126, -0.015, 8.002], [-3.195, 5.2, 9.819], [-8.161, 2.861, 9.718], [-2.726, 7.025, 9.948], [-5.015, 2.611, 9.8], [-6.802, 1.851, 10.436], [-6.114, 0.139, 9.807], [-1.588, 2.828, 9.894], [-2.867, -0.14, 9.932], [-3.324, 3.344, 10.383], [-7.721, -2.428, 9.912], [-4.37, 0.751, 10.585], [-6.386, 5.397, 10.073], [-1.694, 1.259, 10.906], [-8.26, 4.376, 11.068], [-6.147, -1.436, 10.845], [-4.728, 6.231, 11.122], [-1.514, 4.807, 11.144], [-5.607, 3.85, 11.208], [-7.66, 0.447, 12.357], [-2.583, 6.649, 12.432], [-3.42, 4.374, 12.535], [-3.835, 1.981, 12.46], [-8.097, -1.977, 12.483], [-7.236, 2.834, 12.622], [-4.46, -0.445, 12.535], [-6.628, 5.372, 12.678], [-1.81, 2.561, 13.535], [-2.405, 0.235, 13.602], [-4.608, 6.048, 13.712], [-1.356, 4.93, 13.697], [-5.785, 1.226, 13.722], [-8.529, 4.568, 13.797], [-5.282, 3.599, 13.768], [-6.371, -1.111, 13.761], [-3.808, 1.901, 14.965], [-7.196, 2.907, 15.084], [-7.775, 0.553, 14.947], [-3.271, 4.273, 15.017], [-6.571, 5.313, 15.087], [-2.66, 6.678, 14.994], [-4.386, -0.462, 15.018], [-0.486, 0.895, 14.97], [-2.441, 0.207, 16.252], [-5.782, 1.219, 16.27], [-6.388, -1.147, 16.278], [-1.866, 2.593, 16.234], [-5.195, 3.588, 16.316], [-1.303, 4.978, 16.278], [-4.602, 5.987, 16.307], [-8.567, 4.639, 16.312], [-3.812, 1.895, 17.52], [-7.182, 2.935, 17.55], [-7.774, 0.564, 17.479], [-3.242, 4.287, 17.55], [-6.567, 5.304, 17.555], [-2.663, 6.676, 17.56], [-4.402, -0.49, 17.527], [-0.505, 0.898, 17.504], [-5.198, 3.594, 18.839], [-8.559, 4.645, 18.805], [-1.279, 4.988, 18.796], [-4.604, 5.979, 18.88], [-6.401, -1.14, 18.752], [-2.459, 0.193, 18.801], [-5.784, 1.231, 18.779], [-1.866, 2.58, 18.785]]}}, {"contact_face": "(110)", "contact_strains_percent": [-3.9, -4.3], "area_angstrom2": 60.0, "formula": "Al28Ga35N63Ni56V28", "electron_barrier_eV": 1.82, "hole_barrier_eV": 2.36, "interface_energy_J_per_m2": 1.95, "rough_electron_barrier_at_the_opposite_face_eV": 0.95, "k_mesh": [4, 4, 1], "largest_force_eV_per_angstrom": 0.08, "relaxation_settled": true, "thickest_mixed_layer_angstrom": 2.5, "contact_atoms": 84, "contact_atoms_over_3.6_angstrom_from_the_semiconductors": 54, "structure_from_the_learned_potential": {"lattice_angstrom": [[-1.573, 8.172, 0.0], [-6.291, -5.448, 0.0], [-1.061, -1.989, 37.992]], "species": ["Ni", "Ni", "V", "Ni", "Ni", "V", "V", "V", "Ni", "Ni", "Ni", "Ni", "Ni", "Ni", "Ni", "Ni", "Ni", "Ni", "Ni", "Ni", "V", "V", "V", "V", "N", "N", "N", "N", "N", "N", "N", "Ga", "Ga", "Ga", "Ga", "Ga", "Ga", "Ga", "N", "N", "N", "N", "N", "N", "N", "Al", "Al", "Al", "Al", "Al", "Al", "Al", "N", "N", "N", "N", "N", "N", "N", "Ga", "Ga", "Ga", "Ga", "Ga", "Ga", "Ga", "N", "N", "N", "N", "N", "N", "N", "Al", "Al", "Al", "Al", "Al", "Al", "Al", "N", "N", "N", "N", "N", "N", "N", "Ga", "Ga", "Ga", "Ga", "Ga", "Ga", "Ga", "N", "N", "N", "N", "N", "N", "N", "Al", "Al", "Al", "Al", "Al", "Al", "Al", "N", "N", "N", "N", "N", "N", "N", "Ga", "Ga", "Ga", "Ga", "Ga", "Ga", "Ga", "N", "N", "N", "N", "N", "N", "N", "Al", "Al", "Al", "Al", "Al", "Al", "Al", "N", "N", "N", "N", "N", "N", "N", "V", "Ga", "Ga", "Ga", "Ga", "Ga", "Ga", "Ni", "Ni", "Ni", "Ni", "Ga", "Ni", "V", "Ni", "Ni", "V", "V", "Ni", "Ni", "Ni", "V", "V", "Ni", "V", "Ni", "Ni", "Ni", "Ni", "Ni", "V", "V", "V", "V", "V", "Ni", "Ni", "Ni", "Ni", "Ni", "Ni", "Ni", "Ni", "V", "V", "V", "V", "Ni", "Ni", "Ni", "Ni", "Ni", "Ni", "Ni", "Ni", "V", "V", "V", "V", "Ni", "Ni", "Ni", "Ni", "Ni", "Ni", "Ni", "Ni"], "cartesian_positions_angstrom": [[-3.705, 5.481, -14.648], [-4.528, -3.15, -14.622], [-4.488, 3.171, -14.634], [-1.35, -0.452, -14.562], [-2.951, 1.386, -14.538], [-0.549, 1.837, -14.539], [-1.346, 5.925, -14.524], [-3.704, -0.913, -14.516], [-2.161, 3.658, -14.473], [-6.838, 2.742, -14.475], [-6.092, -1.349, -14.458], [-5.278, 0.914, -14.453], [-4.715, 4.522, -12.767], [-1.562, 0.917, -12.647], [-4.75, -1.896, -12.472], [-2.41, 5.034, -12.466], [-1.567, 7.314, -12.446], [-5.438, 2.286, -12.438], [-3.888, 0.418, -12.424], [-0.84, 3.168, -12.412], [-2.348, -1.386, -12.308], [-5.455, -4.114, -12.254], [-3.116, 2.734, -12.266], [-6.271, -0.011, -12.263], [-4.774, -2.808, -10.601], [-3.189, 5.538, -10.609], [-4.628, 2.696, -10.606], [-3.112, -0.089, -10.588], [-1.677, 2.745, -10.574], [-6.221, -5.375, -10.561], [-6.284, -0.006, -10.371], [-4.716, 4.533, -9.923], [-4.697, -0.98, -9.881], [-1.64, 4.564, -9.876], [-6.25, 1.855, -9.862], [-1.474, -0.857, -9.813], [-6.387, -3.575, -9.799], [-3.152, 1.698, -9.797], [-4.717, 4.536, -7.952], [-4.703, -0.929, -7.923], [-1.595, 4.541, -7.921], [-6.279, 1.834, -7.912], [-1.556, -0.897, -7.898], [-6.31, -3.619, -7.889], [-3.145, 1.794, -7.89], [-6.289, -0.003, -7.346], [-4.71, -2.729, -7.314], [-3.153, 5.445, -7.315], [-4.718, 2.732, -7.308], [-7.848, 2.73, -7.291], [-1.586, 2.738, -7.289], [-3.148, -0.02, -7.29], [-4.717, -2.728, -5.441], [-6.291, -0.001, -5.458], [-3.148, -0.003, -5.426], [-4.716, 2.728, -5.437], [0.002, 0.002, -5.427], [-1.577, 2.728, -5.425], [-3.152, 5.45, -5.441], [-6.291, -3.629, -4.747], [-1.573, 4.548, -4.753], [-4.725, -0.91, -4.752], [-6.287, 1.812, -4.753], [-1.572, -0.909, -4.746], [-3.148, 1.816, -4.746], [-4.719, 4.541, -4.747], [-6.291, -3.632, -2.798], [-1.573, 4.54, -2.798], [-4.718, -0.908, -2.798], [-6.291, 1.816, -2.798], [-1.573, -0.908, -2.798], [-3.145, 1.816, -2.798], [-4.718, 4.54, -2.798], [-4.718, -2.724, -2.226], [-6.291, 0.0, -2.226], [-3.145, 0.0, -2.226], [-4.718, 2.724, -2.226], [0.0, 0.0, -2.226], [-1.573, 2.724, -2.226], [-3.145, 5.448, -2.226], [-4.718, -2.724, -0.334], [-6.291, 0.0, -0.334], [-3.145, 0.0, -0.334], [-4.718, 2.724, -0.334], [0.0, 0.0, -0.334], [-1.573, 2.724, -0.334], [-3.145, 5.448, -0.334], [-6.291, -3.632, 0.334], [-1.573, 4.54, 0.334], [-4.718, -0.908, 0.334], [-6.291, 1.816, 0.334], [-1.573, -0.908, 0.334], [-3.145, 1.816, 0.334], [-4.718, 4.54, 0.334], [-6.291, -3.632, 2.3], [-1.573, 4.54, 2.3], [-4.718, -0.908, 2.3], [-6.291, 1.816, 2.3], [-1.573, -0.908, 2.3], [-3.145, 1.816, 2.3], [-4.718, 4.54, 2.3], [-4.718, -2.724, 2.872], [-6.291, 0.0, 2.872], [-3.145, 0.0, 2.872], [-4.718, 2.724, 2.872], [0.0, 0.0, 2.872], [-1.573, 2.724, 2.872], [-3.145, 5.448, 2.872], [-4.729, -2.722, 4.768], [-6.29, 0.002, 4.772], [-3.147, 0.003, 4.773], [-4.72, 2.718, 4.768], [-0.003, 0.004, 4.772], [-1.57, 2.721, 4.772], [-3.142, 5.452, 4.771], [-6.293, -3.635, 5.442], [-1.568, 4.536, 5.421], [-4.718, -0.908, 5.428], [-6.298, 1.818, 5.429], [-1.574, -0.9, 5.427], [-3.142, 1.819, 5.429], [-4.724, 4.54, 5.394], [-4.724, 4.534, 7.351], [-1.57, 4.54, 7.393], [-4.719, -0.917, 7.402], [-3.138, 1.827, 7.404], [-6.298, 1.823, 7.406], [-1.58, -0.902, 7.404], [-6.287, -3.64, 7.429], [-3.156, 5.444, 7.883], [-4.718, 2.727, 7.919], [-4.707, -2.734, 7.947], [-6.287, 0.004, 7.956], [-3.158, 0.013, 7.969], [-1.561, 2.733, 7.99], [-1.584, 8.162, 8.008], [-3.237, 5.4, 9.789], [-6.282, 0.014, 9.836], [-4.716, 2.782, 9.844], [-3.194, 0.041, 9.856], [-4.622, -2.802, 9.886], [-1.523, 2.768, 9.896], [-1.619, 8.128, 9.93], [-4.67, 4.493, 10.483], [-1.566, 4.611, 10.581], [-1.682, -0.916, 10.605], [-4.732, -0.9, 10.638], [-3.075, 1.841, 10.658], [-6.316, 1.784, 10.657], [-6.304, -3.662, 10.676], [-2.777, 5.343, 12.69], [-6.738, 0.346, 12.885], [-3.563, 3.054, 12.886], [-2.775, -1.021, 12.908], [-5.196, 4.907, 12.934], [-1.997, 1.248, 12.937], [-1.996, 7.648, 12.956], [-5.918, 2.595, 12.948], [-5.162, -1.426, 12.995], [-1.228, 3.493, 13.027], [-4.381, 0.792, 13.03], [-5.946, -3.752, 13.044], [-2.964, 6.656, 14.983], [-1.41, 4.858, 15.011], [-6.909, 1.683, 15.033], [-3.757, 4.408, 15.021], [-2.203, 2.58, 15.058], [-2.984, 0.301, 15.066], [-3.754, -1.944, 15.05], [-4.537, 2.138, 15.051], [-0.625, 0.77, 15.071], [-5.354, -0.142, 15.077], [-6.112, 3.936, 15.066], [-6.127, -2.41, 15.14], [-5.601, 1.228, 17.144], [-2.44, 3.944, 17.16], [-4.802, -2.87, 17.165], [-1.672, -0.152, 17.137], [-6.384, -1.04, 17.18], [-3.232, 1.672, 17.163], [-7.158, 3.047, 17.146], [-4.003, 5.765, 17.123], [-0.885, 2.115, 17.184], [-4.028, -0.615, 17.16], [-1.661, 6.21, 17.133], [-4.79, 3.483, 17.137], [-4.269, 0.748, 19.251], [-1.127, 3.481, 19.289], [-5.056, 4.85, 19.23], [-1.908, 7.576, 19.248], [-5.058, -1.508, 19.267], [-1.916, 1.217, 19.261], [-5.833, 2.586, 19.227], [-2.684, 5.314, 19.251], [-5.851, -3.785, 19.26], [-2.698, -1.07, 19.251], [-6.632, 0.3, 19.248], [-3.479, 3.022, 19.251], [-2.961, 0.301, 21.364], [-6.096, -2.432, 21.404], [-3.73, 4.396, 21.322], [-6.899, 1.67, 21.319], [-3.736, -1.96, 21.355], [-0.609, 0.774, 21.342], [-4.52, 2.122, 21.321], [-1.368, 4.854, 21.393], [-6.104, 3.931, 21.316], [-2.954, 6.653, 21.369], [-5.319, -0.172, 21.341], [-2.174, 2.564, 21.395]]}, "structure_relaxed_in_r2scan": {"lattice_angstrom": [[-1.573, 8.172, 0.0], [-6.291, -5.448, 0.0], [-0.805, -2.073, 38.053]], "species": ["Ni", "Ni", "V", "Ni", "Ni", "V", "V", "V", "Ni", "Ni", "Ni", "Ni", "Ni", "Ni", "Ni", "Ni", "Ni", "Ni", "Ni", "Ni", "V", "V", "V", "V", "N", "N", "N", "N", "N", "N", "N", "Ga", "Ga", "Ga", "Ga", "Ga", "Ga", "Ga", "N", "N", "N", "N", "N", "N", "N", "Al", "Al", "Al", "Al", "Al", "Al", "Al", "N", "N", "N", "N", "N", "N", "N", "Ga", "Ga", "Ga", "Ga", "Ga", "Ga", "Ga", "N", "N", "N", "N", "N", "N", "N", "Al", "Al", "Al", "Al", "Al", "Al", "Al", "N", "N", "N", "N", "N", "N", "N", "Ga", "Ga", "Ga", "Ga", "Ga", "Ga", "Ga", "N", "N", "N", "N", "N", "N", "N", "Al", "Al", "Al", "Al", "Al", "Al", "Al", "N", "N", "N", "N", "N", "N", "N", "Ga", "Ga", "Ga", "Ga", "Ga", "Ga", "Ga", "N", "N", "N", "N", "N", "N", "N", "Al", "Al", "Al", "Al", "Al", "Al", "Al", "N", "N", "N", "N", "N", "N", "N", "V", "Ga", "Ga", "Ga", "Ga", "Ga", "Ga", "Ni", "Ni", "Ni", "Ni", "Ga", "Ni", "V", "Ni", "Ni", "V", "V", "Ni", "Ni", "Ni", "V", "V", "Ni", "V", "Ni", "Ni", "Ni", "Ni", "Ni", "V", "V", "V", "V", "V", "Ni", "Ni", "Ni", "Ni", "Ni", "Ni", "Ni", "Ni", "V", "V", "V", "V", "Ni", "Ni", "Ni", "Ni", "Ni", "Ni", "Ni", "Ni", "V", "V", "V", "V", "Ni", "Ni", "Ni", "Ni", "Ni", "Ni", "Ni", "Ni"], "cartesian_positions_angstrom": [[-3.799, 5.52, -14.756], [-4.612, -3.122, -14.666], [-4.591, 3.206, -14.67], [-1.459, -0.413, -14.694], [-3.055, 1.421, -14.558], [-0.643, 1.863, -14.566], [-1.456, 5.961, -14.518], [-3.81, -0.878, -14.567], [-2.279, 3.679, -14.459], [-6.946, 2.79, -14.527], [-6.204, -1.314, -14.484], [-5.395, 0.933, -14.477], [-4.678, 4.542, -12.818], [-1.539, 0.87, -12.714], [-4.741, -1.908, -12.556], [-2.369, 5.024, -12.48], [-1.519, 7.293, -12.513], [-5.402, 2.279, -12.501], [-3.864, 0.39, -12.497], [-0.832, 3.148, -12.456], [-2.301, -1.405, -12.347], [-5.4, -4.137, -12.26], [-3.091, 2.718, -12.285], [-6.219, -0.033, -12.25], [-4.772, -2.816, -10.588], [-3.178, 5.538, -10.573], [-4.605, 2.688, -10.574], [-3.092, -0.086, -10.571], [-1.663, 2.747, -10.526], [-6.211, -5.371, -10.541], [-6.274, -0.008, -10.358], [-4.706, 4.527, -9.922], [-4.669, -0.99, -9.899], [-1.636, 4.56, -9.878], [-6.231, 1.862, -9.88], [-1.467, -0.854, -9.814], [-6.38, -3.576, -9.802], [-3.136, 1.7, -9.791], [-4.71, 4.535, -7.927], [-4.694, -0.93, -7.913], [-1.585, 4.541, -7.898], [-6.272, 1.83, -7.901], [-1.547, -0.9, -7.879], [-6.3, -3.621, -7.87], [-3.137, 1.791, -7.865], [-6.28, -0.004, -7.354], [-4.703, -2.731, -7.319], [-3.144, 5.444, -7.318], [-4.711, 2.728, -7.315], [-7.839, 2.728, -7.299], [-1.578, 2.736, -7.294], [-3.14, -0.022, -7.295], [-4.712, -2.73, -5.429], [-6.284, -0.002, -5.448], [-3.142, -0.006, -5.415], [-4.71, 2.726, -5.426], [0.008, -0.001, -5.417], [-1.571, 2.726, -5.414], [-3.145, 5.449, -5.429], [-6.286, -3.632, -4.753], [-1.567, 4.546, -4.76], [-4.72, -0.912, -4.758], [-6.282, 1.81, -4.76], [-1.567, -0.91, -4.752], [-3.143, 1.814, -4.753], [-4.714, 4.539, -4.753], [-6.291, -3.632, -2.798], [-1.573, 4.54, -2.798], [-4.718, -0.908, -2.798], [-6.291, 1.816, -2.798], [-1.573, -0.908, -2.798], [-3.145, 1.816, -2.798], [-4.718, 4.54, -2.798], [-4.718, -2.724, -2.226], [-6.291, 0.0, -2.226], [-3.145, 0.0, -2.226], [-4.718, 2.724, -2.226], [0.0, 0.0, -2.226], [-1.573, 2.724, -2.226], [-3.145, 5.448, -2.226], [-4.718, -2.724, -0.334], [-6.291, 0.0, -0.334], [-3.145, 0.0, -0.334], [-4.718, 2.724, -0.334], [0.0, 0.0, -0.334], [-1.573, 2.724, -0.334], [-3.145, 5.448, -0.334], [-6.291, -3.632, 0.334], [-1.573, 4.54, 0.334], [-4.718, -0.908, 0.334], [-6.291, 1.816, 0.334], [-1.573, -0.908, 0.334], [-3.145, 1.816, 0.334], [-4.718, 4.54, 0.334], [-6.291, -3.632, 2.3], [-1.573, 4.54, 2.3], [-4.718, -0.908, 2.3], [-6.291, 1.816, 2.3], [-1.573, -0.908, 2.3], [-3.145, 1.816, 2.3], [-4.718, 4.54, 2.3], [-4.718, -2.724, 2.872], [-6.291, 0.0, 2.872], [-3.145, 0.0, 2.872], [-4.718, 2.724, 2.872], [0.0, 0.0, 2.872], [-1.573, 2.724, 2.872], [-3.145, 5.448, 2.872], [-4.736, -2.72, 4.759], [-6.298, 0.007, 4.764], [-3.156, 0.007, 4.764], [-4.727, 2.723, 4.76], [-0.01, 0.009, 4.764], [-1.578, 2.725, 4.765], [-3.153, 5.456, 4.763], [-6.3, -3.63, 5.449], [-1.579, 4.541, 5.423], [-4.727, -0.906, 5.432], [-6.307, 1.824, 5.432], [-1.583, -0.894, 5.431], [-3.152, 1.824, 5.434], [-4.736, 4.543, 5.404], [-4.747, 4.544, 7.352], [-1.591, 4.551, 7.379], [-4.738, -0.91, 7.391], [-3.16, 1.837, 7.396], [-6.318, 1.835, 7.394], [-1.601, -0.889, 7.393], [-6.306, -3.627, 7.42], [-3.176, 5.456, 7.888], [-4.74, 2.736, 7.935], [-4.729, -2.722, 7.976], [-6.306, 0.015, 7.959], [-3.183, 0.022, 7.982], [-1.583, 2.744, 7.999], [-1.605, 8.175, 8.018], [-3.265, 5.421, 9.777], [-6.304, 0.029, 9.821], [-4.753, 2.793, 9.848], [-3.228, 0.057, 9.857], [-4.645, -2.778, 9.904], [-1.559, 2.777, 9.889], [-1.648, 8.155, 9.92], [-4.673, 4.498, 10.485], [-1.58, 4.624, 10.585], [-1.716, -0.897, 10.627], [-4.763, -0.887, 10.683], [-3.103, 1.853, 10.687], [-6.366, 1.792, 10.676], [-6.33, -3.637, 10.703], [-2.895, 5.342, 12.552], [-6.846, 0.366, 12.842], [-3.653, 3.069, 12.844], [-2.862, -1.008, 12.888], [-5.284, 4.928, 12.953], [-2.094, 1.262, 12.948], [-2.09, 7.665, 12.967], [-6.004, 2.62, 12.936], [-5.273, -1.414, 13.033], [-1.343, 3.508, 13.016], [-4.49, 0.803, 13.016], [-6.035, -3.734, 13.06], [-2.91, 6.611, 14.907], [-1.338, 4.817, 14.998], [-6.836, 1.639, 15.043], [-3.692, 4.375, 14.971], [-2.137, 2.55, 15.089], [-2.912, 0.267, 15.07], [-3.702, -1.97, 15.061], [-4.474, 2.104, 15.009], [-0.572, 0.728, 15.098], [-5.281, -0.17, 15.1], [-6.065, 3.899, 15.054], [-6.053, -2.456, 15.166], [-5.499, 1.184, 17.17], [-2.341, 3.9, 17.184], [-4.712, -2.91, 17.205], [-1.574, -0.199, 17.172], [-6.299, -1.075, 17.204], [-3.145, 1.63, 17.168], [-7.065, 3.014, 17.137], [-3.908, 5.729, 17.076], [-0.805, 2.066, 17.217], [-3.944, -0.664, 17.166], [-1.571, 6.165, 17.111], [-4.696, 3.444, 17.085], [-4.217, 0.723, 19.253], [-1.065, 3.455, 19.317], [-4.998, 4.83, 19.178], [-1.86, 7.558, 19.215], [-5.0, -1.527, 19.292], [-1.858, 1.2, 19.294], [-5.77, 2.571, 19.213], [-2.622, 5.299, 19.226], [-5.791, -3.821, 19.285], [-2.645, -1.101, 19.259], [-6.576, 0.268, 19.263], [-3.424, 2.993, 19.227], [-2.901, 0.275, 21.366], [-6.046, -2.451, 21.396], [-3.663, 4.373, 21.264], [-6.841, 1.651, 21.282], [-3.67, -1.987, 21.357], [-0.532, 0.754, 21.377], [-4.462, 2.089, 21.302], [-1.315, 4.826, 21.434], [-6.028, 3.904, 21.315], [-2.879, 6.638, 21.343], [-5.257, -0.201, 21.372], [-2.121, 2.539, 21.442]]}}, {"contact_face": "(110)", "contact_strains_percent": [-3.9, -4.3], "area_angstrom2": 60.0, "formula": "Al28Ga34N63Ni56V28", "electron_barrier_eV": 1.84, "hole_barrier_eV": 2.34, "interface_energy_J_per_m2": 1.9, "rough_electron_barrier_at_the_opposite_face_eV": 0.91, "k_mesh": [4, 4, 1], "largest_force_eV_per_angstrom": 0.073, "relaxation_settled": true, "thickest_mixed_layer_angstrom": 0.1, "contact_atoms": 84, "contact_atoms_over_3.6_angstrom_from_the_semiconductors": 60, "structure_from_the_learned_potential": {"lattice_angstrom": [[-1.573, 8.172, 0.0], [-6.291, -5.448, 0.0], [-0.728, 3.51, 37.844]], "species": ["Ni", "Ni", "V", "V", "V", "Ni", "Ni", "Ni", "Ni", "Ni", "Ni", "V", "Ni", "Ni", "Ni", "Ni", "Ni", "Ni", "Ni", "V", "V", "V", "V", "N", "N", "N", "N", "N", "N", "N", "Ga", "Ga", "Ga", "Ga", "Ga", "Ga", "Ga", "N", "N", "N", "N", "N", "N", "N", "Al", "Al", "Al", "Al", "Al", "Al", "Al", "N", "N", "N", "N", "N", "N", "N", "Ga", "Ga", "Ga", "Ga", "Ga", "Ga", "Ga", "N", "N", "N", "N", "N", "N", "N", "Al", "Al", "Al", "Al", "Al", "Al", "Al", "N", "N", "N", "N", "N", "N", "N", "Ga", "Ga", "Ga", "Ga", "Ga", "Ga", "Ga", "N", "N", "N", "N", "N", "N", "N", "Al", "Al", "Al", "Al", "Al", "Al", "Al", "N", "N", "N", "N", "N", "N", "N", "Ga", "Ga", "Ga", "Ga", "Ga", "Ga", "Ga", "Al", "N", "N", "N", "N", "N", "N", "N", "Al", "Al", "Al", "Al", "Al", "Al", "N", "N", "N", "N", "N", "N", "V", "Ga", "Ga", "N", "Ga", "Ga", "Ga", "Ga", "V", "Ni", "Ni", "Ni", "Ni", "Ni", "Ni", "Ni", "Ni", "V", "V", "Ni", "V", "V", "Ni", "Ni", "Ni", "Ni", "Ni", "Ni", "V", "Ni", "Ni", "V", "V", "V", "V", "V", "Ni", "Ni", "Ni", "Ni", "Ni", "Ni", "Ni", "Ni", "V", "V", "V", "V", "Ni", "Ni", "Ni", "Ni", "Ni", "Ni", "Ni", "Ni", "V", "V", "V", "V", "Ni", "Ni", "Ni", "Ni", "Ni", "Ni", "Ni", "Ni"], "cartesian_positions_angstrom": [[-4.97, -2.193, -14.543], [-6.576, -0.363, -14.521], [-1.058, 2.777, -14.537], [-4.977, 4.159, -14.471], [-4.223, 0.054, -14.475], [-1.842, 0.534, -14.434], [-2.625, 4.59, -14.421], [-2.62, -1.719, -14.392], [-5.794, 1.896, -14.406], [-5.781, -4.449, -14.401], [-3.416, 2.327, -14.413], [-1.872, 6.869, -14.386], [-6.295, -1.813, -12.625], [-3.86, 5.057, -12.423], [-3.139, 0.84, -12.426], [-5.569, 0.452, -12.416], [-7.116, 2.329, -12.393], [-4.718, -3.553, -12.393], [-2.307, 3.148, -12.379], [-3.842, -1.392, -12.282], [-0.828, 1.27, -12.263], [-1.578, 5.476, -12.254], [-4.707, 2.71, -12.261], [-3.183, -0.095, -10.64], [-0.063, 0.089, -10.626], [-3.035, 5.451, -10.614], [-4.642, -2.658, -10.55], [-6.378, 0.017, -10.554], [-1.564, 2.625, -10.557], [-4.715, 2.717, -10.357], [-1.572, -0.915, -9.918], [-4.657, 4.581, -9.868], [-6.353, 1.833, -9.864], [-3.138, 1.738, -9.856], [-4.803, -0.855, -9.815], [-6.196, -3.573, -9.813], [-1.571, 4.434, -9.801], [-1.573, -0.908, -7.954], [-6.318, 1.819, -7.916], [-4.702, 4.559, -7.915], [-3.136, 1.789, -7.911], [-4.731, -0.895, -7.899], [-6.274, -3.623, -7.9], [-1.574, 4.517, -7.89], [-4.72, 2.724, -7.342], [-3.143, 5.456, -7.308], [-0.01, -0.001, -7.31], [-3.139, -0.009, -7.305], [-4.7, -2.718, -7.296], [-6.303, 0.011, -7.293], [-1.577, 2.705, -7.29], [-4.716, -2.722, -5.43], [-6.294, 0.003, -5.428], [-3.145, -0.006, -5.436], [-4.72, 2.724, -5.456], [-0.007, 0.002, -5.439], [-1.575, 2.72, -5.426], [-3.143, 5.453, -5.437], [-6.29, -3.632, -4.745], [-1.574, 4.54, -4.746], [-4.719, -0.907, -4.745], [-6.291, 1.823, -4.752], [-1.573, -0.907, -4.743], [-3.153, 1.814, -4.751], [-4.714, 4.537, -4.752], [-6.291, -3.632, -2.798], [-1.573, 4.54, -2.798], [-4.718, -0.908, -2.798], [-6.291, 1.816, -2.798], [-1.573, -0.908, -2.798], [-3.145, 1.816, -2.798], [-4.718, 4.54, -2.798], [-4.718, -2.724, -2.226], [-6.291, 0.0, -2.226], [-3.145, 0.0, -2.226], [-4.718, 2.724, -2.226], [0.0, 0.0, -2.226], [-1.573, 2.724, -2.226], [-3.145, 5.448, -2.226], [-4.718, -2.724, -0.334], [-6.291, 0.0, -0.334], [-3.145, 0.0, -0.334], [-4.718, 2.724, -0.334], [0.0, 0.0, -0.334], [-1.573, 2.724, -0.334], [-3.145, 5.448, -0.334], [-6.291, -3.632, 0.334], [-1.573, 4.54, 0.334], [-4.718, -0.908, 0.334], [-6.291, 1.816, 0.334], [-1.573, -0.908, 0.334], [-3.145, 1.816, 0.334], [-4.718, 4.54, 0.334], [-6.291, -3.632, 2.3], [-1.573, 4.54, 2.3], [-4.718, -0.908, 2.3], [-6.291, 1.816, 2.3], [-1.573, -0.908, 2.3], [-3.145, 1.816, 2.3], [-4.718, 4.54, 2.3], [-4.718, -2.724, 2.872], [-6.291, 0.0, 2.872], [-3.145, 0.0, 2.872], [-4.718, 2.724, 2.872], [0.0, 0.0, 2.872], [-1.573, 2.724, 2.872], [-3.145, 5.448, 2.872], [-4.715, -2.725, 4.774], [-6.29, 0.009, 4.768], [-3.144, 0.004, 4.774], [-4.721, 2.725, 4.773], [0.001, 0.001, 4.774], [-1.575, 2.721, 4.768], [-3.154, 5.451, 4.767], [-6.289, -3.63, 5.425], [-1.576, 4.543, 5.398], [-4.719, -0.904, 5.418], [-6.29, 1.824, 5.436], [-1.571, -0.907, 5.427], [-3.152, 1.82, 5.428], [-4.716, 4.535, 5.434], [-4.72, 2.714, 8.008], [-1.577, 4.543, 7.357], [-4.724, -0.897, 7.389], [-6.285, -3.622, 7.399], [-4.708, 4.529, 7.415], [-1.57, -0.917, 7.401], [-3.146, 1.824, 7.406], [-6.296, 1.823, 7.42], [-1.57, 2.738, 7.916], [-6.31, -0.001, 7.918], [-3.135, 5.439, 7.947], [-4.7, -2.712, 7.951], [-3.142, 0.001, 7.945], [-0.011, 0.015, 7.977], [-4.652, -2.682, 9.837], [-3.144, -0.005, 9.824], [-1.563, 2.809, 9.836], [-6.408, -0.045, 9.844], [-0.037, 0.054, 9.876], [-3.065, 5.387, 9.885], [-1.585, 4.506, 10.568], [-4.732, -0.862, 10.56], [-6.203, -3.562, 10.593], [-4.738, 2.671, 9.931], [-1.588, -0.877, 10.634], [-3.12, 1.774, 10.611], [-6.372, 1.816, 10.636], [-4.747, 4.5, 10.656], [-4.701, 2.36, 12.884], [-6.244, -2.231, 12.764], [-5.475, 0.027, 12.794], [-2.333, 2.752, 12.81], [-1.547, 5.043, 12.869], [-3.102, 0.489, 12.858], [-4.706, -4.057, 12.869], [-1.536, -1.349, 12.977], [-3.886, 4.574, 12.925], [-0.758, 0.921, 13.009], [-3.881, -1.784, 12.988], [-7.018, 1.823, 12.976], [-1.281, 3.666, 14.855], [-4.429, 0.904, 14.951], [-3.626, 3.155, 14.984], [-5.998, 2.728, 14.999], [-5.211, -1.369, 14.972], [-5.99, -3.607, 15.002], [-6.765, 0.44, 14.977], [-2.851, 5.435, 15.001], [-3.625, -3.183, 15.015], [-2.837, -0.891, 15.013], [-2.062, 1.38, 15.007], [-0.482, -0.45, 15.084], [-4.936, 3.628, 17.078], [-1.791, 6.34, 17.083], [-4.16, -0.456, 17.075], [-1.009, 2.26, 17.102], [-5.712, -4.99, 17.117], [-2.564, -2.277, 17.097], [-6.511, -0.937, 17.053], [-3.368, 1.797, 17.103], [-1.804, -0.004, 17.127], [-4.94, -2.728, 17.112], [-2.581, 4.052, 17.061], [-5.74, 1.342, 17.07], [-4.677, 2.233, 19.183], [-1.531, 4.956, 19.165], [-3.882, -1.85, 19.207], [-0.74, 0.879, 19.223], [-7.023, 1.782, 19.172], [-3.88, 4.503, 19.178], [-6.242, -2.292, 19.201], [-3.092, 0.421, 19.205], [-1.535, -1.4, 19.186], [-4.68, -4.111, 19.197], [-2.323, 2.689, 19.205], [-5.466, -0.038, 19.168], [-4.398, 0.867, 21.283], [-1.264, 3.585, 21.323], [-3.628, -3.218, 21.304], [-0.48, -0.487, 21.259], [-6.76, 0.407, 21.256], [-3.614, 3.14, 21.3], [-5.982, -3.648, 21.306], [-2.818, -0.954, 21.309], [-2.848, 5.396, 21.263], [-5.994, 2.688, 21.255], [-2.063, 1.322, 21.331], [-5.204, -1.398, 21.31]]}, "structure_relaxed_in_r2scan": {"lattice_angstrom": [[-1.573, 8.172, 0.0], [-6.291, -5.448, 0.0], [-0.699, 3.348, 37.868]], "species": ["Ni", "Ni", "V", "V", "V", "Ni", "Ni", "Ni", "Ni", "Ni", "Ni", "V", "Ni", "Ni", "Ni", "Ni", "Ni", "Ni", "Ni", "V", "V", "V", "V", "N", "N", "N", "N", "N", "N", "N", "Ga", "Ga", "Ga", "Ga", "Ga", "Ga", "Ga", "N", "N", "N", "N", "N", "N", "N", "Al", "Al", "Al", "Al", "Al", "Al", "Al", "N", "N", "N", "N", "N", "N", "N", "Ga", "Ga", "Ga", "Ga", "Ga", "Ga", "Ga", "N", "N", "N", "N", "N", "N", "N", "Al", "Al", "Al", "Al", "Al", "Al", "Al", "N", "N", "N", "N", "N", "N", "N", "Ga", "Ga", "Ga", "Ga", "Ga", "Ga", "Ga", "N", "N", "N", "N", "N", "N", "N", "Al", "Al", "Al", "Al", "Al", "Al", "Al", "N", "N", "N", "N", "N", "N", "N", "Ga", "Ga", "Ga", "Ga", "Ga", "Ga", "Ga", "Al", "N", "N", "N", "N", "N", "N", "N", "Al", "Al", "Al", "Al", "Al", "Al", "N", "N", "N", "N", "N", "N", "V", "Ga", "Ga", "N", "Ga", "Ga", "Ga", "Ga", "V", "Ni", "Ni", "Ni", "Ni", "Ni", "Ni", "Ni", "Ni", "V", "V", "Ni", "V", "V", "Ni", "Ni", "Ni", "Ni", "Ni", "Ni", "V", "Ni", "Ni", "V", "V", "V", "V", "V", "Ni", "Ni", "Ni", "Ni", "Ni", "Ni", "Ni", "Ni", "V", "V", "V", "V", "Ni", "Ni", "Ni", "Ni", "Ni", "Ni", "Ni", "Ni", "V", "V", "V", "V", "Ni", "Ni", "Ni", "Ni", "Ni", "Ni", "Ni", "Ni"], "cartesian_positions_angstrom": [[-4.993, -2.095, -14.583], [-6.604, -0.289, -14.546], [-1.086, 2.874, -14.576], [-5.003, 4.24, -14.473], [-4.252, 0.155, -14.515], [-1.852, 0.624, -14.474], [-2.654, 4.676, -14.482], [-2.645, -1.613, -14.391], [-5.826, 1.993, -14.428], [-5.81, -4.353, -14.396], [-3.452, 2.412, -14.457], [-1.91, 6.952, -14.373], [-6.302, -1.822, -12.647], [-3.864, 5.048, -12.476], [-3.127, 0.792, -12.478], [-5.588, 0.444, -12.482], [-7.109, 2.339, -12.409], [-4.719, -3.558, -12.405], [-2.328, 3.121, -12.444], [-3.879, -1.423, -12.284], [-0.821, 1.291, -12.299], [-1.591, 5.433, -12.295], [-4.691, 2.656, -12.272], [-3.189, -0.104, -10.625], [-0.05, 0.08, -10.603], [-3.04, 5.44, -10.601], [-4.657, -2.666, -10.499], [-6.366, 0.012, -10.516], [-1.559, 2.632, -10.519], [-4.715, 2.711, -10.359], [-1.569, -0.923, -9.932], [-4.656, 4.578, -9.885], [-6.359, 1.826, -9.87], [-3.128, 1.726, -9.876], [-4.799, -0.86, -9.803], [-6.212, -3.585, -9.807], [-1.568, 4.436, -9.804], [-1.571, -0.912, -7.935], [-6.313, 1.816, -7.896], [-4.7, 4.551, -7.901], [-3.137, 1.785, -7.899], [-4.727, -0.9, -7.872], [-6.275, -3.631, -7.873], [-1.574, 4.517, -7.872], [-4.716, 2.72, -7.349], [-3.143, 5.452, -7.315], [-0.008, -0.007, -7.313], [-3.136, -0.012, -7.31], [-4.698, -2.726, -7.304], [-6.301, 0.007, -7.299], [-1.577, 2.702, -7.299], [-4.714, -2.727, -5.42], [-6.292, -0.001, -5.417], [-3.142, -0.008, -5.424], [-4.717, 2.721, -5.445], [-0.004, -0.002, -5.426], [-1.574, 2.718, -5.418], [-3.141, 5.45, -5.427], [-6.289, -3.635, -4.753], [-1.574, 4.537, -4.753], [-4.717, -0.91, -4.753], [-6.289, 1.819, -4.758], [-1.571, -0.911, -4.749], [-3.15, 1.811, -4.757], [-4.713, 4.534, -4.759], [-6.291, -3.632, -2.798], [-1.573, 4.54, -2.798], [-4.718, -0.908, -2.798], [-6.291, 1.816, -2.798], [-1.573, -0.908, -2.798], [-3.145, 1.816, -2.798], [-4.718, 4.54, -2.798], [-4.718, -2.724, -2.226], [-6.291, 0.0, -2.226], [-3.145, 0.0, -2.226], [-4.718, 2.724, -2.226], [0.0, 0.0, -2.226], [-1.573, 2.724, -2.226], [-3.145, 5.448, -2.226], [-4.718, -2.724, -0.334], [-6.291, 0.0, -0.334], [-3.145, 0.0, -0.334], [-4.718, 2.724, -0.334], [0.0, 0.0, -0.334], [-1.573, 2.724, -0.334], [-3.145, 5.448, -0.334], [-6.291, -3.632, 0.334], [-1.573, 4.54, 0.334], [-4.718, -0.908, 0.334], [-6.291, 1.816, 0.334], [-1.573, -0.908, 0.334], [-3.145, 1.816, 0.334], [-4.718, 4.54, 0.334], [-6.291, -3.632, 2.3], [-1.573, 4.54, 2.3], [-4.718, -0.908, 2.3], [-6.291, 1.816, 2.3], [-1.573, -0.908, 2.3], [-3.145, 1.816, 2.3], [-4.718, 4.54, 2.3], [-4.718, -2.724, 2.872], [-6.291, 0.0, 2.872], [-3.145, 0.0, 2.872], [-4.718, 2.724, 2.872], [0.0, 0.0, 2.872], [-1.573, 2.724, 2.872], [-3.145, 5.448, 2.872], [-4.713, -2.705, 4.766], [-6.288, 0.027, 4.76], [-3.141, 0.022, 4.765], [-4.718, 2.744, 4.765], [0.003, 0.023, 4.766], [-1.569, 2.741, 4.76], [-3.149, 5.468, 4.759], [-6.286, -3.608, 5.436], [-1.572, 4.563, 5.407], [-4.718, -0.884, 5.424], [-6.29, 1.844, 5.44], [-1.567, -0.888, 5.43], [-3.145, 1.843, 5.431], [-4.714, 4.557, 5.44], [-4.716, 2.755, 8.01], [-1.572, 4.585, 7.353], [-4.722, -0.854, 7.381], [-6.28, -3.575, 7.399], [-4.706, 4.573, 7.407], [-1.563, -0.873, 7.389], [-3.137, 1.87, 7.39], [-6.296, 1.865, 7.408], [-1.565, 2.784, 7.946], [-6.303, 0.044, 7.936], [-3.131, 5.485, 7.955], [-4.695, -2.666, 7.976], [-3.136, 0.048, 7.947], [-0.008, 0.062, 7.995], [-4.644, -2.614, 9.854], [-3.13, 0.068, 9.802], [-1.553, 2.884, 9.854], [-6.393, 0.024, 9.847], [-0.034, 0.119, 9.88], [-3.057, 5.456, 9.874], [-1.575, 4.605, 10.558], [-4.698, -0.782, 10.594], [-6.195, -3.497, 10.652], [-4.725, 2.733, 9.908], [-1.593, -0.809, 10.656], [-3.109, 1.842, 10.643], [-6.361, 1.909, 10.669], [-4.737, 4.55, 10.679], [-4.706, 2.247, 12.924], [-6.26, -2.365, 12.859], [-5.498, -0.106, 12.798], [-2.351, 2.625, 12.888], [-1.559, 4.924, 12.798], [-3.112, 0.362, 12.783], [-4.713, -4.18, 12.829], [-1.538, -1.464, 12.959], [-3.89, 4.457, 12.918], [-0.755, 0.811, 12.992], [-3.904, -1.906, 12.985], [-7.02, 1.697, 12.967], [-1.293, 3.548, 14.893], [-4.432, 0.77, 14.931], [-3.632, 3.038, 14.994], [-6.02, 2.599, 14.993], [-5.224, -1.489, 14.954], [-5.991, -3.729, 15.006], [-6.77, 0.31, 14.962], [-2.855, 5.306, 14.971], [-3.63, -3.321, 15.018], [-2.842, -1.019, 14.996], [-2.079, 1.25, 14.997], [-0.499, -0.586, 15.081], [-4.944, 3.524, 17.08], [-1.789, 6.238, 17.071], [-4.151, -0.556, 17.073], [-1.008, 2.155, 17.122], [-5.712, -5.089, 17.1], [-2.56, -2.378, 17.079], [-6.502, -1.034, 17.049], [-3.356, 1.698, 17.11], [-1.814, -0.107, 17.107], [-4.952, -2.829, 17.116], [-2.589, 3.953, 17.051], [-5.744, 1.241, 17.047], [-4.684, 2.182, 19.167], [-1.537, 4.908, 19.138], [-3.89, -1.9, 19.193], [-0.75, 0.835, 19.201], [-7.026, 1.731, 19.154], [-3.882, 4.453, 19.166], [-6.241, -2.341, 19.224], [-3.088, 0.374, 19.208], [-1.552, -1.456, 19.172], [-4.699, -4.174, 19.192], [-2.338, 2.641, 19.211], [-5.476, -0.089, 19.153], [-4.4, 0.838, 21.264], [-1.267, 3.547, 21.314], [-3.638, -3.244, 21.264], [-0.487, -0.518, 21.208], [-6.762, 0.37, 21.234], [-3.617, 3.103, 21.297], [-5.984, -3.693, 21.327], [-2.825, -0.992, 21.302], [-2.855, 5.358, 21.245], [-6.006, 2.646, 21.244], [-2.068, 1.284, 21.337], [-5.212, -1.43, 21.322]]}}, {"contact_face": "(101)", "contact_strains_percent": [-2.6, -6.0], "area_angstrom2": 51.4, "formula": "Al24Ga30N54Ni39V20", "electron_barrier_eV": 2.14, "hole_barrier_eV": 2.04, "interface_energy_J_per_m2": 2.14, "rough_electron_barrier_at_the_opposite_face_eV": 1.27, "k_mesh": [4, 4, 1], "largest_force_eV_per_angstrom": 0.076, "relaxation_settled": true, "thickest_mixed_layer_angstrom": 0.0, "contact_atoms": 59, "contact_atoms_over_3.6_angstrom_from_the_semiconductors": 40, "structure_from_the_learned_potential": {"lattice_angstrom": [[-6.291, 0.0, 0.0], [1.573, -8.172, 0.0], [2.496, 0.412, 36.083]], "species": ["Ni", "Ni", "Ni", "Ni", "Ni", "Ni", "Ni", "Ni", "V", "V", "V", "V", "Ni", "N", "N", "N", "N", "N", "N", "Ga", "Ga", "Ga", "Ga", "Ga", "Ga", "N", "N", "N", "N", "N", "N", "Al", "Al", "Al", "Al", "Al", "Al", "N", "N", "N", "N", "N", "N", "Ga", "Ga", "Ga", "Ga", "Ga", "Ga", "N", "N", "N", "N", "N", "N", "Al", "Al", "Al", "Al", "Al", "Al", "N", "N", "N", "N", "N", "N", "Ga", "Ga", "Ga", "Ga", "Ga", "Ga", "N", "N", "N", "N", "N", "N", "Al", "Al", "Al", "Al", "Al", "Al", "N", "N", "N", "N", "N", "N", "Ga", "Ga", "Ga", "Ga", "Ga", "Ga", "N", "N", "N", "N", "N", "N", "Al", "Al", "Al", "Al", "Al", "Al", "N", "N", "N", "N", "N", "N", "Ga", "Ga", "Ga", "Ga", "Ga", "Ga", "Ni", "Ni", "Ni", "Ni", "Ni", "Ni", "V", "V", "V", "V", "Ni", "Ni", "Ni", "Ni", "Ni", "Ni", "Ni", "Ni", "V", "V", "V", "V", "Ni", "Ni", "Ni", "Ni", "Ni", "Ni", "Ni", "Ni", "V", "V", "V", "V", "Ni", "Ni", "Ni", "Ni", "Ni", "Ni", "Ni", "Ni", "V", "V", "V", "V"], "cartesian_positions_angstrom": [[-2.037, -1.976, -14.257], [-4.742, -4.121, -14.099], [-1.228, -6.284, -13.987], [-5.19, 0.051, -13.975], [0.273, -2.185, -13.485], [-2.474, -4.279, -13.41], [1.109, -6.372, -13.385], [-3.023, -0.264, -12.561], [-0.21, -4.719, -12.433], [-4.014, -2.51, -12.421], [-3.058, -6.224, -12.363], [-0.602, -0.329, -12.347], [-1.618, -2.524, -12.069], [-1.586, -8.143, -10.58], [-0.027, -5.353, -10.587], [-4.624, -2.732, -10.584], [-0.058, -0.028, -10.546], [-3.163, -5.537, -10.553], [-1.546, -2.733, -10.244], [-4.786, -6.356, -9.914], [-4.712, -0.888, -9.904], [-1.544, -6.358, -9.866], [-3.114, -3.714, -9.844], [0.078, -3.577, -9.801], [-1.653, -0.898, -9.774], [-4.734, -6.362, -7.954], [-4.723, -0.906, -7.94], [-1.567, -6.35, -7.923], [-3.152, -3.657, -7.894], [0.036, -3.63, -7.873], [-1.588, -0.89, -7.854], [-1.57, -2.732, -7.319], [1.571, -8.169, -7.317], [-3.156, -5.461, -7.321], [0.006, -5.448, -7.308], [-1.588, -8.162, -7.299], [-4.7, -2.718, -7.296], [-3.151, -5.454, -5.442], [-4.712, -2.716, -5.425], [-0.0, -5.451, -5.434], [-1.573, -2.728, -5.437], [-1.582, -8.167, -5.428], [0.002, 0.003, -5.439], [-4.72, -6.358, -4.748], [0.002, -3.63, -4.754], [-1.576, -6.353, -4.749], [-3.143, -3.635, -4.753], [-4.722, -0.904, -4.744], [-1.575, -0.908, -4.758], [-4.718, -6.356, -2.798], [0.0, -3.632, -2.798], [-1.573, -6.356, -2.798], [-3.145, -3.632, -2.798], [-4.718, -0.908, -2.798], [-1.573, -0.908, -2.798], [-3.145, -5.448, -2.226], [-4.718, -2.724, -2.226], [0.0, -5.448, -2.226], [-1.573, -2.724, -2.226], [-1.573, -8.172, -2.226], [0.0, 0.0, -2.226], [-3.145, -5.448, -0.334], [-4.718, -2.724, -0.334], [0.0, -5.448, -0.334], [-1.573, -2.724, -0.334], [-1.573, -8.172, -0.334], [0.0, 0.0, -0.334], [-4.718, -6.356, 0.334], [0.0, -3.632, 0.334], [-1.573, -6.356, 0.334], [-3.145, -3.632, 0.334], [-4.718, -0.908, 0.334], [-1.573, -0.908, 0.334], [-4.718, -6.356, 2.3], [0.0, -3.632, 2.3], [-1.573, -6.356, 2.3], [-3.145, -3.632, 2.3], [-4.718, -0.908, 2.3], [-1.573, -0.908, 2.3], [-3.145, -5.448, 2.872], [-4.718, -2.724, 2.872], [0.0, -5.448, 2.872], [-1.573, -2.724, 2.872], [-1.573, -8.172, 2.872], [0.0, 0.0, 2.872], [-3.146, -5.445, 4.769], [-4.713, -2.722, 4.765], [0.005, -5.448, 4.775], [-1.579, -2.725, 4.77], [-1.576, -8.173, 4.773], [-0.005, 0.0, 4.77], [-4.71, -6.359, 5.429], [0.004, -3.622, 5.415], [-1.574, -6.354, 5.418], [-3.15, -3.632, 5.437], [-4.726, -0.91, 5.426], [-1.575, -0.911, 5.428], [0.013, -3.612, 7.373], [-4.737, -0.909, 7.393], [-1.566, -6.353, 7.387], [-1.58, -0.918, 7.404], [-3.155, -3.638, 7.416], [-4.699, -6.359, 7.412], [0.009, -5.422, 7.901], [-3.166, -0.006, 7.929], [-1.568, -2.748, 7.953], [-3.122, -5.447, 7.978], [-0.012, -0.007, 7.969], [-4.721, -2.711, 7.994], [0.024, -5.374, 9.767], [-3.187, -0.022, 9.808], [-1.562, -2.8, 9.85], [-0.048, -0.003, 9.894], [-4.717, -2.671, 9.911], [-3.084, -5.457, 9.918], [-4.748, -6.281, 10.421], [-1.665, -0.995, 10.449], [-1.408, -6.429, 10.496], [-3.15, -3.588, 10.642], [0.022, -3.629, 10.658], [-4.729, -0.856, 10.67], [-3.006, -5.691, 12.065], [0.969, -7.807, 12.111], [-0.578, -5.538, 12.681], [-4.57, -3.837, 12.752], [-1.755, -1.662, 12.778], [-3.204, -8.134, 13.006], [-1.067, -7.747, 13.431], [-5.873, -1.99, 13.412], [-2.196, -3.868, 13.472], [-4.783, -6.007, 13.658], [-3.618, -1.944, 14.181], [-2.517, -6.076, 14.406], [-0.589, -0.076, 14.503], [0.069, -4.128, 14.514], [-1.326, -2.276, 15.203], [-0.334, -6.352, 15.334], [-3.886, -4.188, 15.218], [-4.657, -0.123, 15.381], [-4.396, -6.455, 16.136], [-5.306, -2.356, 16.001], [-2.493, -0.389, 16.089], [-1.696, -4.459, 16.148], [0.558, -4.602, 16.925], [-0.266, -0.543, 16.926], [-2.181, -6.668, 16.96], [-3.07, -2.589, 16.906], [-0.814, -2.75, 17.739], [0.03, -6.837, 17.797], [-3.515, -4.792, 17.787], [-4.323, -0.707, 17.774], [-4.032, -7.019, 18.592], [-4.863, -2.917, 18.562], [-2.101, -0.904, 18.592], [-1.298, -4.992, 18.623], [-5.352, -5.133, 19.397], [-6.16, -1.058, 19.381], [-1.811, -7.235, 19.477], [-2.643, -3.154, 19.432], [-0.401, -3.265, 20.225], [0.466, -7.34, 20.236], [-3.176, -5.381, 20.303], [-3.947, -1.271, 20.217], [-3.612, -7.612, 21.153], [-4.474, -3.513, 21.087], [-1.705, -1.408, 21.039], [-0.899, -5.508, 21.041]]}, "structure_relaxed_in_r2scan": {"lattice_angstrom": [[-6.291, 0.0, 0.0], [1.573, -8.172, 0.0], [2.507, 0.36, 36.2]], "species": ["Ni", "Ni", "Ni", "Ni", "Ni", "Ni", "Ni", "Ni", "V", "V", "V", "V", "Ni", "N", "N", "N", "N", "N", "N", "Ga", "Ga", "Ga", "Ga", "Ga", "Ga", "N", "N", "N", "N", "N", "N", "Al", "Al", "Al", "Al", "Al", "Al", "N", "N", "N", "N", "N", "N", "Ga", "Ga", "Ga", "Ga", "Ga", "Ga", "N", "N", "N", "N", "N", "N", "Al", "Al", "Al", "Al", "Al", "Al", "N", "N", "N", "N", "N", "N", "Ga", "Ga", "Ga", "Ga", "Ga", "Ga", "N", "N", "N", "N", "N", "N", "Al", "Al", "Al", "Al", "Al", "Al", "N", "N", "N", "N", "N", "N", "Ga", "Ga", "Ga", "Ga", "Ga", "Ga", "N", "N", "N", "N", "N", "N", "Al", "Al", "Al", "Al", "Al", "Al", "N", "N", "N", "N", "N", "N", "Ga", "Ga", "Ga", "Ga", "Ga", "Ga", "Ni", "Ni", "Ni", "Ni", "Ni", "Ni", "V", "V", "V", "V", "Ni", "Ni", "Ni", "Ni", "Ni", "Ni", "Ni", "Ni", "V", "V", "V", "V", "Ni", "Ni", "Ni", "Ni", "Ni", "Ni", "Ni", "Ni", "V", "V", "V", "V", "Ni", "Ni", "Ni", "Ni", "Ni", "Ni", "Ni", "Ni", "V", "V", "V", "V"], "cartesian_positions_angstrom": [[-2.047, -1.903, -14.245], [-4.788, -4.112, -14.019], [-1.306, -6.267, -13.983], [-5.174, 0.138, -13.992], [0.302, -2.095, -13.522], [-2.478, -4.2, -13.466], [1.034, -6.383, -13.446], [-3.025, -0.246, -12.538], [-0.248, -4.769, -12.421], [-4.013, -2.488, -12.417], [-3.147, -6.078, -12.436], [-0.601, -0.301, -12.353], [-1.551, -2.558, -12.089], [-1.581, -8.155, -10.542], [-0.026, -5.358, -10.568], [-4.614, -2.725, -10.57], [-0.069, -0.036, -10.533], [-3.169, -5.525, -10.562], [-1.539, -2.729, -10.246], [-4.782, -6.362, -9.917], [-4.715, -0.883, -9.905], [-1.557, -6.365, -9.888], [-3.104, -3.708, -9.846], [0.082, -3.571, -9.808], [-1.658, -0.905, -9.775], [-4.731, -6.364, -7.938], [-4.726, -0.909, -7.921], [-1.571, -6.349, -7.917], [-3.15, -3.657, -7.882], [0.038, -3.634, -7.864], [-1.587, -0.893, -7.838], [-1.567, -2.732, -7.325], [1.57, -8.171, -7.316], [-3.155, -5.46, -7.322], [0.004, -5.451, -7.315], [-1.588, -8.162, -7.306], [-4.698, -2.719, -7.298], [-3.15, -5.455, -5.432], [-4.71, -2.717, -5.414], [-0.0, -5.452, -5.427], [-1.57, -2.728, -5.43], [-1.581, -8.166, -5.421], [0.002, 0.003, -5.427], [-4.72, -6.358, -4.752], [0.004, -3.631, -4.759], [-1.575, -6.354, -4.754], [-3.141, -3.636, -4.758], [-4.72, -0.904, -4.749], [-1.575, -0.909, -4.764], [-4.718, -6.356, -2.798], [0.0, -3.632, -2.798], [-1.573, -6.356, -2.798], [-3.145, -3.632, -2.798], [-4.718, -0.908, -2.798], [-1.573, -0.908, -2.798], [-3.145, -5.448, -2.226], [-4.718, -2.724, -2.226], [0.0, -5.448, -2.226], [-1.573, -2.724, -2.226], [-1.573, -8.172, -2.226], [0.0, 0.0, -2.226], [-3.145, -5.448, -0.334], [-4.718, -2.724, -0.334], [0.0, -5.448, -0.334], [-1.573, -2.724, -0.334], [-1.573, -8.172, -0.334], [0.0, 0.0, -0.334], [-4.718, -6.356, 0.334], [0.0, -3.632, 0.334], [-1.573, -6.356, 0.334], [-3.145, -3.632, 0.334], [-4.718, -0.908, 0.334], [-1.573, -0.908, 0.334], [-4.718, -6.356, 2.3], [0.0, -3.632, 2.3], [-1.573, -6.356, 2.3], [-3.145, -3.632, 2.3], [-4.718, -0.908, 2.3], [-1.573, -0.908, 2.3], [-3.145, -5.448, 2.872], [-4.718, -2.724, 2.872], [0.0, -5.448, 2.872], [-1.573, -2.724, 2.872], [-1.573, -8.172, 2.872], [0.0, 0.0, 2.872], [-3.141, -5.444, 4.761], [-4.71, -2.723, 4.757], [0.008, -5.446, 4.766], [-1.576, -2.728, 4.762], [-1.572, -8.172, 4.762], [-0.0, -0.001, 4.763], [-4.706, -6.356, 5.427], [0.008, -3.62, 5.421], [-1.57, -6.354, 5.419], [-3.148, -3.633, 5.443], [-4.718, -0.913, 5.427], [-1.573, -0.914, 5.426], [0.016, -3.612, 7.37], [-4.722, -0.914, 7.382], [-1.558, -6.355, 7.376], [-1.575, -0.924, 7.385], [-3.151, -3.64, 7.411], [-4.694, -6.357, 7.393], [0.015, -5.421, 7.912], [-3.151, -0.006, 7.942], [-1.565, -2.749, 7.972], [-3.114, -5.452, 7.988], [-0.003, -0.011, 7.949], [-4.716, -2.714, 8.017], [0.041, -5.373, 9.773], [-3.153, -0.021, 9.815], [-1.56, -2.801, 9.864], [-0.025, -0.013, 9.843], [-4.711, -2.669, 9.932], [-3.07, -5.469, 9.909], [-4.735, -6.312, 10.406], [-1.615, -0.983, 10.47], [-1.387, -6.423, 10.54], [-3.146, -3.61, 10.661], [0.024, -3.628, 10.691], [-4.719, -0.834, 10.673], [-3.054, -5.753, 12.089], [0.916, -7.712, 12.174], [-0.619, -5.548, 12.753], [-4.548, -3.828, 12.776], [-1.774, -1.623, 12.79], [-3.249, -8.182, 13.008], [-1.106, -7.731, 13.458], [-5.919, -2.023, 13.424], [-2.2, -3.857, 13.485], [-4.771, -6.002, 13.715], [-3.644, -1.94, 14.198], [-2.511, -6.045, 14.445], [-0.633, -0.113, 14.565], [0.093, -4.13, 14.561], [-1.366, -2.302, 15.246], [-0.362, -6.364, 15.385], [-3.862, -4.134, 15.242], [-4.682, -0.102, 15.397], [-4.413, -6.44, 16.169], [-5.313, -2.335, 16.029], [-2.525, -0.399, 16.132], [-1.693, -4.476, 16.215], [0.562, -4.592, 16.98], [-0.294, -0.535, 16.966], [-2.205, -6.672, 16.999], [-3.089, -2.586, 16.977], [-0.822, -2.742, 17.793], [-0.005, -6.831, 17.846], [-3.516, -4.774, 17.83], [-4.354, -0.7, 17.825], [-4.05, -6.983, 18.616], [-4.873, -2.907, 18.62], [-2.128, -0.91, 18.659], [-1.313, -5.008, 18.717], [-5.353, -5.094, 19.448], [-6.175, -1.037, 19.426], [-1.863, -7.261, 19.558], [-2.65, -3.174, 19.542], [-0.393, -3.222, 20.32], [0.452, -7.304, 20.295], [-3.231, -5.396, 20.411], [-3.978, -1.292, 20.309], [-3.674, -7.636, 21.218], [-4.469, -3.512, 21.196], [-1.693, -1.387, 21.119], [-0.936, -5.471, 21.072]]}}], "notes_on_the_results": {"notes": ["in cell 1 one or more of the contact's atoms have at least four N neighbours, as in their nitride, which the mixed layer's thickness can miss; the barrier is that of this reacted interface", "in cell 1 the two interfaces together hold much more N than the semiconductor's formula gives, as the search could add and remove atoms; a real contact with less N to draw on could have another barrier", "in 1 of its 4 cells the two crystals have mixed, so the interface isn't abrupt: the barrier there is that of the mixed layer found, and not of the contact's own crystal and face, and the interface energy includes the heat of that reaction, as far as this thin cell and short search let it go", "the search could add or remove atoms at the chemical potentials given, as if from a reservoir, and the interface energy includes what that gained; had the two crystals been their only source, with pure elements left over or the alloy's proportions shifted, the same cells would give 2.13 J/m², or less if those elements reacted in turn"]}, "run_times": ["structure search with the learned potential PET-MAD, 8 runs (110 to 243 atoms): 664 to 1,801 s each on 16 vCPUs (AMD EPYC, Intel Xeon).", "r²SCAN relaxation in our DFT code, 4 runs (167 to 217 atoms): 291 to 1,179 s each on 16 vCPUs (AMD EPYC, Intel Xeon).", "r²SCAN single point in our DFT code (217 atoms): 6,588 s on 16 vCPUs (Intel Xeon).", "r²SCAN single point in our DFT code, 3 runs (167 to 210 atoms): 169 to 495 s each on 16 vCPUs (AMD EPYC, Intel Xeon)."]}